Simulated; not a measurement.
{"formula": "Ni2Sb", "space_group": "P4/nmm", "property": "electric field gradients and quadrupole couplings", "method": {"name": "r²SCAN", "program": "our DFT code", "known_error": "In our tests on 74 crystals, none a known magnet or with a U, 83 quadrupole couplings lay typically 10% from the measured ones, but small ones can be far off, and in four salts with nearly degenerate d orbitals Fe's Mössbauer splittings were mostly 1.6 to 3 times too large."}, "notes": ["The gradients are for atoms at rest. Vzz is the tensor's principal value of largest size. A coupling is the size of eQVzz/h, for the isotope's tabulated quadrupole moment Q (Stone, IAEA, INDC(NDS)-0833, 2021). A site's number counts its element's sites in the structure's order.", "Spin–orbit coupling is left out, which can move the gradients at and beside Sb. In our tests it moved some heavy elements' by next to nothing, and Bi's in Bi₂Se₃ by over half.", "The gradients are those of the magnetic state, whose order, uneven filling of the orbitals or slight distortion can give a site a gradient or an asymmetry that the structure's symmetry forbids. Where it makes a site's atoms differ, the largest is given. An NQR line leaves out the hyperfine field of that order, which would split it."], "caution": "Some of these results are doubtful; see the notes after them.", "values": {"sites": {"Ni1": {"Vzz_1e21_V_per_m2": 0.9, "asymmetry": 0.0, "isotope": "61Ni", "quadrupole_coupling_size_MHz": 3.53, "highest_NQR_line_MHz": 1.77}, "Ni2": {"Vzz_1e21_V_per_m2": -1.73, "asymmetry": 0.0, "isotope": "61Ni", "quadrupole_coupling_size_MHz": 6.79, "highest_NQR_line_MHz": 3.39}, "Sb": {"Vzz_1e21_V_per_m2": -7.17, "asymmetry": 0.0, "Vzz_axis": "along c (towards a neighbouring Ni)", "isotope": "121Sb", "quadrupole_coupling_size_MHz": 94.1, "highest_NQR_line_MHz": 28.2}}}, "structure": {"origin_choice": 2, "cell": {"a": 3.768, "c": 6.041}, "sites": [["Ni", "2a", 0.75, 0.25, 0], ["Ni", "2c", 0.25, 0.25, 0.2809], ["Sb", "2c", 0.25, 0.25, 0.7025]], "relaxed_in": "r²SCAN", "starting_structure": "a calculated one from the Alexandria database"}, "ground_state": {"method": "r²SCAN", "program": "our DFT code", "energy_above_hull_meV_per_atom": 45, "magnetic_order": "antiferromagnetic", "kind_of_order_is_decided_in_this_method": false}, "notes_on_the_results": {"notes": ["By Löwdin's projections, Sb's p orbital along the axis of Vzz holds 1.25 electrons, and the two across it 1.18 each on average. These counts move charge from anions to cations, so they compare only between sites with like neighbours, and to about 0.03 electron. In our tests an imbalance of under 0.2 electron followed the gradient poorly.", "The gradient at Ni1 and Ni2 is less sure than the known error says. In our repeats of gradients over 0.3 × 10²¹ V/m² that passed our other checks, our DFT code's and VASP's sizes differed by over a quarter at 17 of 48 sites of Ni and 12 of 44 of Ir, against 4% of all others.", "At Ni1 and Ni2, a coarser mesh of k-points may change the gradient by up to a quarter, or by 0.04 × 10²¹ V/m² where it is small.", "The remaining notes are on the crystal's structure and ground state.", "The magnetic order is undecided, since the lowest states are too close to rank with confidence. DFT often gives a metal weak moments that the real one lacks, so this one's may not be real."]}, "run_times": {"this_property": ["Our DFT code, r²SCAN single point with electric field gradients, 2 runs (12 atoms, spin-polarised): 24 s (512 k-points) and 32 s (1,152 k-points) on 16 vCPUs (AMD EPYC).", "Our DFT code, r²SCAN single point (12 atoms, 512 k-points, spin-polarised): 26 s on 16 vCPUs (AMD EPYC).", "Together these used 22 vCPU-minutes."]}}